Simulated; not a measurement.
{"formula": "Cs4RbPu3O12", "space_group": "I4/mmm", "property": "relaxed structure and formation energy", "method": {"name": "r²SCAN+U (U = 1 eV on Pu)", "program": "dft", "known_error": "On 18 oxides and halides of Np and Pu in our tests, each left out of the fit of its elements' energies, it missed measured formation enthalpies by 0.04 eV per atom on average, but, partly against estimated enthalpies, it put some halides 0.05 to 0.27 too low."}, "notes": ["A learned potential took the relaxation's first steps, and DFT finished it. No distortion of lower symmetry was looked for, except any that an order of spins or orbitals brings, so the crystal may be unstable against one.", "The values with spin–orbit coupling rest on a further run, with no atom moved and the spins started along c. All the others leave it out.", "The hull is built from a list of measured and predicted phases of these elements, in the same method. Most of those were relaxed by a learned potential and then loosely by DFT, which in a few left the potential's cell as it was.", "The energies of the metals with a U, and of O₂, F₂ and Cl₂, each have a shift that is fitted to measured formation enthalpies.", "The density takes Pu's mass number as 244.", "A label such as Pu1 counts that element's sites, in the structure's order.", "The formation energy is relative to bcc Cs, bcc Rb, Pu's fitted energy and O₂'s fitted energy.", "Our list of phases has no other structure of this formula, so none was compared.", "The moments on plutonium are the spins alone, without the orbital moment, which opposes the spin and is usually as large or larger. The real moments on plutonium, and their order, may be quite different, or they may vanish.", "Plutonium has no stable isotope, so this crystal is radioactive.", "The formation energy isn't corrected for spin–orbit coupling.", "In our tests on NpO₂ and PuO₂, the gap in r²SCAN+U was 0.9 to 1.4 eV too narrow (against the measured gaps in McCleskey et al., J. Appl. Phys. 113, 013515, 2013).", "With spin–orbit coupling a gap in r²SCAN+U is usually too narrow, so it needn't be nearer the real one than the gap without.", "r²SCAN+U can choose the wrong magnetic order, or give one to a crystal that really has none.", "With a U, an order of the f orbitals can distort a crystal far more than it really does."], "caution": "Some of these results are doubtful; see the notes after them.", "values": {"formation_energy_eV_per_atom": -2.408, "energy_above_hull_meV_per_atom": 8, "band_gap_eV": 1.43, "gap_is_direct": true, "least_direct_gap_eV": 1.43, "density_g_per_cm3": 6.99, "volume_Å3_per_atom": 18.32, "magnetic_order": "ferrimagnetic", "kind_of_order_is_decided_in_this_method": false, "net_moment_μB_per_formula_unit": 3.0, "band_gap_with_spin_orbit_eV": 0.87, "dimensions_of_bonding": 3, "is_polar": false, "nearest_neighbours_Å": {"Pu–O": 1.81, "Rb–O": 2.67, "Cs–O": 3.19}, "neighbours": {"Cs": "12 O at 3.19 to 3.23 Å [distorted CsO₁₂ cuboctahedron]", "Rb": "6 O (2 at 2.67 and 4 at 2.69 Å) [RbO₆ octahedron]", "Pu1": "6 O (2 at 1.81 and 4 at 2.46 Å, the nearest two 180° apart) [PuO₆ octahedron, uneven bonds]", "Pu2": "6 O (2 at 1.83, 2 at 2.06 and 2 at 2.24 Å, the nearest two 180° apart) [PuO₆ octahedron, uneven bonds]", "O1": "2 Pu at 2.24 Å (180° apart) and 4 Cs at 3.20 Å", "O2 and O3": "1 Pu at 1.81 to 1.83 Å, 1 Rb at 2.67 to 2.69 Å and 4 Cs at 3.21 to 3.23 Å", "O4": "2 Pu at 2.06 and 2.46 Å (180° apart) and 4 Cs at 3.19 Å"}, "shortest_distances_of_other_pairs_Å": {"Cs–Rb": 3.9, "Cs–Pu": 3.9}, "lowest_mixture_of_other_formulas": [{"formula": "Cs2PuO4", "space_group": "I4/mmm", "share_of_atoms": 0.583, "formation_energy_eV_per_atom": -2.437, "structure_is_from": "the Materials Project"}, {"formula": "Rb2Pu2O7", "space_group": "P-1", "share_of_atoms": 0.275, "formation_energy_eV_per_atom": -2.572, "structure_is_by_analogy": true}, {"formula": "Cs2Pu2O7", "space_group": "C2/m", "share_of_atoms": 0.092, "formation_energy_eV_per_atom": -2.561, "structure_is_by_analogy": true}, {"formula": "CsO2", "space_group": "C2/c", "share_of_atoms": 0.05, "formation_energy_eV_per_atom": -1.056, "structure_is_from": "our own calculations"}], "energy_above_that_mixture_meV_per_atom": 8}, "structure": {"cell": {"a": 9.043, "c": 8.96}, "sites": [["Cs", "8f", 0.25, 0.25, 0.25], ["Rb", "2a", 0, 0, 0], ["Pu", "2b", 0, 0, 0.5], ["Pu", "4c", 0, 0.5, 0], ["O", "4d", 0, 0.5, 0.25], ["O", "4e", 0, 0, 0.2975], ["O", "8i", 0.2973, 0, 0], ["O", "8j", 0.2275, 0.5, 0]], "relaxed_in": "r²SCAN+U (U = 1 eV on Pu)", "before_relaxation": {"source": "a calculated one from the Alexandria database", "space_group": "Im-3m", "cell": {"a": 9.055}, "sites": [["Cs", "8c", 0.25, 0.25, 0.25], ["Rb", "2a", 0, 0, 0], ["Pu", "6b", 0, 0.5, 0.5], ["O", "12d", 0.25, 0, 0.5], ["O", "12e", 0.296, 0, 0]]}}, "notes_on_the_results": {"notes": ["The crystal's relaxation began in space group Im-3m with 20 atoms in the primitive cell, and didn't keep that symmetry.", "Through its 6 O, each Pu shares corners with 4 Pu (Pu–O–Pu 180°). That count leaves out Cs and Rb.", "The magnetic order is undecided, since most of the net moment is that of Pu spins, alone or in chains or layers, on which the other spins' couplings largely cancel, and no order was obtained that differs only in that these alternate.", "Occupations of the f shells' natural orbitals, out of 1 for each spin, with U = 1 eV on Pu: Pu2, majority 0.99, 0.62, 0.49, 0.38, 0.26, 0.25, 0.20 and minority 0.54, 0.31, 0.25, 0.22, 0.21, 0.19, 0.00; Pu1, majority 0.99 × 2, 0.98, 0.63, 0.26, 0.25, 0.06 and minority 0.47, 0.18, 0.17, 0.05, 0.04, 0.02, 0.00. These 5f orbitals are found without spin–orbit coupling, which would mix them, so the real states are combinations of them.", "The electrons with a U may settle in several states, and this is the lowest that a search found in this cell. The orbitals with a U have less symmetry than the starting structure, and the atoms were free to follow.", "The band gap is direct, at the zone-boundary point k = (0.5, 0.5, 0). Both edges of the gap belong to the majority spin. The valence bands are as high at a point near k = (0, 0, 0.75), to within 0.01 eV. Here k is in the reciprocal axes of the conventional cell."]}, "run_times": {"relaxation_and_ground_state": ["The learned potential PET-OMat, first guess at the structure, which DFT may not use (20 atoms): 12 s on 4 vCPUs (AMD EPYC).", "r²SCAN+U single point, 20 runs (20 atoms): from 30 s (16 k-points, spin-polarised, light settings) to 2.5 min (3×3×3 k-mesh, spin-polarised) on 4 vCPUs (Intel Xeon), summing to 24 min.", "r²SCAN+U single point, 15 runs (spin-polarised): from 20 s (40 atoms, 16 k-points, light settings) to 4.9 min (40 atoms, 32 k-points, light settings) on 16 vCPUs (Intel Xeon), summing to 21 min.", "r²SCAN+U search for the lowest filling of the orbitals, 4 runs (20 atoms, spin-polarised, light settings): from 3.0 min (8 k-points) to 9.3 min (2×2×2 k-mesh) on 4 vCPUs (Intel Xeon), summing to 25 min.", "r²SCAN+U relaxation, 13 runs: from 25 s (20 atoms, 5×5×5 k-mesh, 2 steps) to 31 min (20 atoms, 5×5×5 k-mesh, spin-polarised, 22 steps) on 16 vCPUs (Intel Xeon), summing to 81 min.", "r²SCAN+U relaxation, 2 runs (40 atoms, spin-polarised): 40 min (54 k-points, 5 steps) and 45 min (32 k-points, 9 steps) on 32 vCPUs (Intel Xeon).", "r²SCAN+U relaxation, with its SCF unconverged, 2 runs (40 atoms, spin-polarised): 8.8 min (54 k-points) and 12 min (32 k-points, 4 steps) on 16 vCPUs (Intel Xeon).", "r²SCAN+U single point with band energies, 4 runs (20 atoms, spin-polarised): from 35 s (24 k-points, bands at 14 k-points) to 99 s (96 k-points, bands at 76 k-points) on 16 vCPUs (Intel Xeon), summing to 4.4 min.", "r²SCAN+U+SOC single point with band energies, 2 runs (20 atoms, 24 k-points): 4.9 min (bands at 14 k-points) and 42 min (with a search for the band edges over many further k-points) on 16 vCPUs (Intel Xeon).", "Together these used 95 vCPU-hours."]}}